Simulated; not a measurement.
{"pair": "O–Tc", "atomic_numbers": [8, 43], "series": ["Short-range repulsion between O and another atom", "Short-range repulsion between Tc and another atom"], "about": "The energy of two neutral atoms as they're pushed together, over that of the separate atoms in the same method. It sets how an ion scatters and slows in plasma etching, sputtering and implantation. Each value is that of the lowest electronic state found with the nuclei at rest. A real collision can be too fast to stay in that state, and can eject electrons, and in a solid the neighbours change the last few eV.", "method": "All-electron calculations in PySCF, spin-unrestricted, with scalar relativity (spin-free X2C), Gaussian nuclei, density fitting and no spin–orbit coupling. The basis is Dyall's uncontracted all-electron triple-zeta one, to which we added even-tempered diffuse functions, and d and f functions in its gaps. It has no counterpoise correction. Of the functionals, r²SCAN is the main one, and only ωB97M-V has a term for dispersion.", "search": "At each distance r²SCAN searched the spins and the numbers of filled σ, π, δ and φ orbitals, in the like double-zeta basis, with real orbitals and the symmetry C2v. It moved one electron at a time, tried the neighbouring distances' configurations and orbitals, and tried opposite spins on the two atoms. The other methods ranked up to twelve of its configurations within 2 eV of its lowest, in that basis. Its own lowest few and each of theirs were then run in the triple-zeta basis, where each method gives its lowest. They all start from r²SCAN's orbitals, so they can miss a state that it puts higher or lacks, as where Hartree–Fock would part the two spins further, or slide into another of the same symmetry. No solution's stability was tested, so one may be a saddle point, and too high. For each free atom, up to eight within 2 eV were run in every method. A d-block atom was also run from every high-spin filling of its s and d orbitals, and of their hybrids. Under about 100 eV, Hartree–Fock then made a like search of its own for the pair, and gives the lower of its two results. MP2 and CCSD(T) weren't run on that search's states. Since r²SCAN doesn't keep Tc's d⁵s², every method, with MP2 and CCSD(T), was also run under about 15 eV from the free atoms' Hartree–Fock orbitals, with Tc in that state and any spins opposed, and gives its lowest result.", "correlated_methods": "CCSD(T) is unrestricted MP2 in the triple-zeta basis, plus the difference between CCSD(T) and MP2 in the double-zeta one, without its highest empty orbitals. For the pair it's the lowest over the configurations that are lowest in r²SCAN, ωB97M-V or MP2. A run with an amplitude over 0.6 has broken down, and isn't counted, for the pair or for an atom. CCSD(T) also needs the same Hartree–Fock determinant in both bases. So under 100 eV it isn't given where a jump in the difference between their MP2 correlation energies suggests otherwise, as at about 0.2% of points. MP2 and CCSD(T) correlate the outer 31 of the 51 electrons, and are given only at distances where a gap still lies between those and the rest. In MP2 tests of four heavy pairs that freeze shallow shells, that raised the repulsion by up to 4% at 20 to 110 eV, and by up to 16% at a few eV.", "formulas": "ZBL, Kr–C and Molière aren't calculations of this pair. They're the general screened Coulomb formulas that simulators of sputtering and implantation use, with the last two on Firsov's screening length, as in SDTrimSP's manual (Mutzke et al., report IPP 2019-02).", "numerical_checks": "A sample of 89 pairs was searched again, about twice as widely. Atoms with open d shells are the hardest to search, and there is one such atom in 39 of those pairs, and two in 14. Of the sample's 1845 distances, the second search was over 0.05 eV lower at 5 (at worst by 0.08 eV, for Mg–La at 2.2 Å, or 4% of its energy of 2.11 eV), and the first at 4 (at worst by 0.12 eV, for Br–Zr at 2 Å, or 7.1% of its energy of -1.67 eV). At 24 test geometries of 12 pairs, a much finer grid, exact integrals on the same density, and dropping fewer nearly dependent functions each moved r²SCAN's repulsion by at most 0.004 eV, and at most 0.7%.", "lab_check": "This sort of pair hasn't been checked against measurements, which we have only for pairs of noble gases. Pairs of noble gases missed our check against 26 curves of 14 pairs, which were fitted to the scattering of fast beams between 1954 and 1974, and mostly come from one review (Leonas, Sov. Phys. Usp. 15, 266 (1973)). At the middles of those curves, from 0.4 to 78 eV, r²SCAN's closest approach is off by a mean 5.4% (the mark was 5%, the signed mean is +3.7% and the worst 13%), CCSD(T)'s by 5.4% and the ZBL formula's by 9.7%. In its changes between pairs, of a mean 0.61 Å, r²SCAN is off by 21% (the mark was a third), with the right sign in 219 of the 222 over 0.1 Å.", "doubts": ["Some of these results are doubtful; see the notes after them."], "free_atoms_in_r²SCAN": {"O": {"spin": 2, "highest_filled_level_eV": -7.9}, "Tc": {"spin": 5, "highest_filled_level_eV": -3.62}}, "energies_eV": [{"distance_Å": 0.15, "r²SCAN": 11253.1, "LDA": 11241.5, "PBE0": 11250.5, "ωB97M-V": 11253.0, "Hartree–Fock": 11257.2, "ZBL": 11406.5, "Kr–C": 11280.2, "Molière": 10825.6}, {"distance_Å": 0.2, "r²SCAN": 6600.6, "LDA": 6589.0, "PBE0": 6599.4, "ωB97M-V": 6601.7, "Hartree–Fock": 6611.6, "ZBL": 6547.8, "Kr–C": 6507.4, "Molière": 6297.3}, {"distance_Å": 0.25, "r²SCAN": 4135.9, "LDA": 4126.3, "PBE0": 4134.7, "ωB97M-V": 4136.5, "Hartree–Fock": 4144.4, "ZBL": 4082.5, "Kr–C": 4095.2, "Molière": 4032.5}, {"distance_Å": 0.3, "r²SCAN": 2697.7, "LDA": 2689.5, "PBE0": 2696.6, "ωB97M-V": 2697.9, "Hartree–Fock": 2704.0, "MP2": 2698.8, "CCSD(T)": 2699.7, "ZBL": 2691.0, "Kr–C": 2726.2, "Molière": 2755.7}, {"distance_Å": 0.35, "r²SCAN": 1830.5, "LDA": 1823.1, "PBE0": 1829.5, "ωB97M-V": 1830.7, "Hartree–Fock": 1835.9, "MP2": 1830.8, "CCSD(T)": 1831.7, "ZBL": 1848.2, "Kr–C": 1888.2, "Molière": 1971.5}, {"distance_Å": 0.4, "r²SCAN": 1289.7, "LDA": 1283.0, "PBE0": 1288.9, "ωB97M-V": 1290.0, "Hartree–Fock": 1294.9, "MP2": 1290.0, "CCSD(T)": 1290.8, "ZBL": 1310.8, "Kr–C": 1347.5, "Molière": 1458.0}, {"distance_Å": 0.45, "r²SCAN": 938.0, "LDA": 931.7, "PBE0": 937.3, "ωB97M-V": 938.3, "Hartree–Fock": 943.1, "MP2": 938.2, "CCSD(T)": 939.1, "ZBL": 954.1, "Kr–C": 984.7, "Molière": 1104.8}, {"distance_Å": 0.5, "r²SCAN": 696.2, "LDA": 690.5, "PBE0": 695.6, "ωB97M-V": 696.7, "Hartree–Fock": 701.4, "MP2": 696.4, "CCSD(T)": 697.3, "ZBL": 709.4, "Kr–C": 733.8, "Molière": 852.5}, {"distance_Å": 0.6, "r²SCAN": 385.4, "LDA": 380.8, "PBE0": 384.9, "ωB97M-V": 385.7, "Hartree–Fock": 390.2, "MP2": 385.3, "CCSD(T)": 386.2, "ZBL": 412.7, "Kr–C": 427.3, "Molière": 527.7}, {"distance_Å": 0.7, "r²SCAN": 208.9, "LDA": 205.1, "PBE0": 208.4, "ωB97M-V": 209.0, "Hartree–Fock": 212.9, "MP2": 208.7, "CCSD(T)": 209.5, "ZBL": 252.8, "Kr–C": 261.5, "Molière": 338.4}, {"distance_Å": 0.8, "r²SCAN": 113.1, "LDA": 109.8, "PBE0": 112.6, "ωB97M-V": 113.0, "Hartree–Fock": 116.9, "MP2": 112.8, "CCSD(T)": 113.6, "ZBL": 160.9, "Kr–C": 166.3, "Molière": 222.2}, {"distance_Å": 0.9, "r²SCAN": 61.26, "LDA": 58.23, "PBE0": 60.79, "ωB97M-V": 61.04, "Hartree–Fock": 65.12, "MP2": 60.95, "CCSD(T)": 61.76, "ZBL": 105.5, "Kr–C": 108.9, "Molière": 148.4}, {"distance_Å": 1.0, "r²SCAN": 32.48, "LDA": 29.55, "PBE0": 32.05, "ωB97M-V": 32.2, "Hartree–Fock": 36.64, "MP2": 32.16, "CCSD(T)": 32.97, "ZBL": 70.86, "Kr–C": 73.03, "Molière": 100.4}, {"distance_Å": 1.1, "r²SCAN": 15.94, "LDA": 13.04, "PBE0": 15.57, "ωB97M-V": 15.64, "Hartree–Fock": 20.5, "MP2": 15.58, "CCSD(T)": 16.41, "ZBL": 48.54, "Kr–C": 49.87, "Molière": 68.63}, {"distance_Å": 1.2, "r²SCAN": 6.223, "LDA": 3.33, "PBE0": 5.93, "ωB97M-V": 5.931, "Hartree–Fock": 11.19, "MP2": 5.774, "CCSD(T)": 6.643, "ZBL": 33.83, "Kr–C": 34.55, "Molière": 47.31}, {"distance_Å": 1.3, "r²SCAN": 0.595, "LDA": -2.274, "PBE0": 0.386, "ωB97M-V": 0.333, "Hartree–Fock": 5.902, "MP2": 0.036, "CCSD(T)": 0.944, "ZBL": 23.94, "Kr–C": 24.21, "Molière": 32.84}, {"distance_Å": 1.4, "r²SCAN": -2.456, "LDA": -5.271, "PBE0": -2.567, "ωB97M-V": -2.656, "Hartree–Fock": 2.491, "MP2": -3.098, "CCSD(T)": -2.172, "ZBL": 17.18, "Kr–C": 17.12, "Molière": 22.93}, {"distance_Å": 1.5, "r²SCAN": -4.279, "LDA": -6.598, "PBE0": -4.009, "ωB97M-V": -3.972, "Hartree–Fock": 0.223, "MP2": -4.548, "CCSD(T)": -3.626, "ZBL": 12.49, "Kr–C": 12.2, "Molière": 16.1}], "closest_approach": {"about": "The turning point of a head-on collision with that energy in the centre-of-mass frame, by interpolating each method's energies.", "values": [{"energy_eV": 1, "distance_Å": {"r²SCAN": 1.29, "LDA": 1.235, "PBE0": 1.285, "ωB97M-V": 1.284, "Hartree–Fock": 1.449, "MP2": 1.278, "CCSD(T)": 1.299, "ZBL": 2.44, "Kr–C": 2.283, "Molière": 2.322}, "formulas'_errors_in_%_of_r²SCAN's_distance": {"ZBL": 89.1, "Kr–C": 76.9, "Molière": 80.0}, "of_the_methods_but_Hartree–Fock": {"spread_in_%_of_r²SCAN's_distance": 4.9, "against_ZBL": "all stop the atoms closer together"}}, {"energy_eV": 3, "distance_Å": {"r²SCAN": 1.25, "LDA": 1.205, "PBE0": 1.245, "ωB97M-V": 1.245, "Hartree–Fock": 1.384, "MP2": 1.241, "CCSD(T)": 1.257, "ZBL": 1.998, "Kr–C": 1.931, "Molière": 1.99}, "formulas'_errors_in_%_of_r²SCAN's_distance": {"ZBL": 59.8, "Kr–C": 54.5, "Molière": 59.2}, "of_the_methods_but_Hartree–Fock": {"spread_in_%_of_r²SCAN's_distance": 4.2, "against_ZBL": "all stop the atoms closer together"}}, {"energy_eV": 10, "distance_Å": {"r²SCAN": 1.154, "LDA": 1.126, "PBE0": 1.151, "ωB97M-V": 1.151, "Hartree–Fock": 1.218, "MP2": 1.15, "CCSD(T)": 1.159, "ZBL": 1.572, "Kr–C": 1.56, "Molière": 1.637}, "formulas'_errors_in_%_of_r²SCAN's_distance": {"ZBL": 36.2, "Kr–C": 35.1, "Molière": 41.8}, "of_the_methods_but_Hartree–Fock": {"spread_in_%_of_r²SCAN's_distance": 2.9, "against_ZBL": "all stop the atoms closer together"}}, {"energy_eV": 30, "distance_Å": {"r²SCAN": 1.012, "LDA": 0.998, "PBE0": 1.01, "ωB97M-V": 1.011, "Hartree–Fock": 1.035, "MP2": 1.01, "CCSD(T)": 1.014, "ZBL": 1.234, "Kr–C": 1.239, "Molière": 1.325}, "formulas'_errors_in_%_of_r²SCAN's_distance": {"ZBL": 22.0, "Kr–C": 22.5, "Molière": 30.9}, "of_the_methods_but_Hartree–Fock": {"spread_in_%_of_r²SCAN's_distance": 1.6, "against_ZBL": "all stop the atoms closer together"}}, {"energy_eV": 100, "distance_Å": {"r²SCAN": 0.82, "LDA": 0.815, "PBE0": 0.819, "ωB97M-V": 0.82, "Hartree–Fock": 0.826, "MP2": 0.82, "CCSD(T)": 0.821, "ZBL": 0.913, "Kr–C": 0.921, "Molière": 1.001}, "formulas'_errors_in_%_of_r²SCAN's_distance": {"ZBL": 11.3, "Kr–C": 12.3, "Molière": 22.0}, "of_the_methods_but_Hartree–Fock": {"spread_in_%_of_r²SCAN's_distance": 0.7, "against_ZBL": "all stop the atoms closer together"}}, {"energy_eV": 300, "distance_Å": {"r²SCAN": 0.641, "LDA": 0.639, "PBE0": 0.641, "ωB97M-V": 0.641, "Hartree–Fock": 0.644, "MP2": 0.641, "CCSD(T)": 0.642, "ZBL": 0.664, "Kr–C": 0.671, "Molière": 0.728}, "formulas'_errors_in_%_of_r²SCAN's_distance": {"ZBL": 3.6, "Kr–C": 4.7, "Molière": 13.6}, "of_the_methods_but_Hartree–Fock": {"spread_in_%_of_r²SCAN's_distance": 0.4, "against_ZBL": "all stop the atoms closer together"}}, {"energy_eV": 1000, "distance_Å": {"r²SCAN": 0.4396, "LDA": 0.4386, "PBE0": 0.4395, "ωB97M-V": 0.4397, "Hartree–Fock": 0.4405, "MP2": 0.4397, "CCSD(T)": 0.4398, "ZBL": 0.4424, "Kr–C": 0.4475, "Molière": 0.4689}, "formulas'_errors_in_%_of_r²SCAN's_distance": {"ZBL": 0.6, "Kr–C": 1.8, "Molière": 6.6}, "of_the_methods_but_Hartree–Fock": {"spread_in_%_of_r²SCAN's_distance": 0.3, "against_ZBL": "all stop the atoms closer together"}}, {"energy_eV": 3000, "distance_Å": {"r²SCAN": 0.2871, "LDA": 0.2868, "PBE0": 0.2871, "ωB97M-V": 0.2871, "Hartree–Fock": 0.2874, "ZBL": 0.2864, "Kr–C": 0.2877, "Molière": 0.2882}, "formulas'_errors_in_%_of_r²SCAN's_distance": {"ZBL": -0.2, "Kr–C": 0.2, "Molière": 0.4}, "of_the_methods_but_Hartree–Fock": {"spread_in_%_of_r²SCAN's_distance": 0.1, "against_ZBL": "all stop the atoms farther apart"}}]}, "momentum_transfer_cross_section": {"about": "The classical scattering integral of 1 − cos θ over the impact area, at that energy in the centre-of-mass frame, by our own quadrature. A calculated curve counts only where it's positive, so the pair's attraction is left out. The nuclear stopping is the energy that the moving atom loses to one at rest, integrated over the impact area, and so is that area times half its loss in a head-on collision. It's for the elements' mean masses, and leaves out electronic stopping.", "values": [{"energy_eV": 100, "area_Å²": {"r²SCAN": 2.45, "LDA": 2.41, "PBE0": 2.44, "ωB97M-V": 2.44, "Hartree–Fock": 2.48, "MP2": 2.44, "CCSD(T)": 2.45, "ZBL": 3.17, "Kr–C": 3.23, "Molière": 3.78}, "formulas'_errors_in_%_of_r²SCAN's_area": {"ZBL": 29.6, "Kr–C": 31.9, "Molière": 54.3}, "nuclear_stopping": {"O on Tc": {"energy_in_the_laboratory_eV": 116, "eV_Å²": {"r²SCAN": 68.7, "ZBL": 89.1}}, "Tc on O": {"energy_in_the_laboratory_eV": 712, "eV_Å²": {"r²SCAN": 421.0, "ZBL": 545.0}}}}, {"energy_eV": 300, "area_Å²": {"r²SCAN": 1.55, "LDA": 1.54, "PBE0": 1.55, "ωB97M-V": 1.55, "Hartree–Fock": 1.56, "MP2": 1.55, "CCSD(T)": 1.55, "ZBL": 1.74, "Kr–C": 1.78, "Molière": 2.11}, "formulas'_errors_in_%_of_r²SCAN's_area": {"ZBL": 12.4, "Kr–C": 14.8, "Molière": 36.2}, "nuclear_stopping": {"O on Tc": {"energy_in_the_laboratory_eV": 349, "eV_Å²": {"r²SCAN": 131.0, "ZBL": 147.0}}, "Tc on O": {"energy_in_the_laboratory_eV": 2136, "eV_Å²": {"r²SCAN": 799.0, "ZBL": 898.0}}}}, {"energy_eV": 1000, "area_Å²": {"r²SCAN": 0.802, "LDA": 0.798, "PBE0": 0.802, "ωB97M-V": 0.802, "Hartree–Fock": 0.804, "MP2": 0.802, "CCSD(T)": 0.803, "ZBL": 0.813, "Kr–C": 0.833, "Molière": 0.95}, "formulas'_errors_in_%_of_r²SCAN's_area": {"ZBL": 1.4, "Kr–C": 3.8, "Molière": 18.5}, "nuclear_stopping": {"O on Tc": {"energy_in_the_laboratory_eV": 1163, "eV_Å²": {"r²SCAN": 225.0, "ZBL": 228.0}}, "Tc on O": {"energy_in_the_laboratory_eV": 7120, "eV_Å²": {"r²SCAN": 1380.0, "ZBL": 1400.0}}}}, {"energy_eV": 3000, "area_Å²": {"r²SCAN": 0.363, "LDA": 0.362, "PBE0": 0.363, "ωB97M-V": 0.363, "Hartree–Fock": 0.364, "ZBL": 0.363, "Kr–C": 0.369, "Molière": 0.389}, "formulas'_errors_in_%_of_r²SCAN's_area": {"ZBL": -0.1, "Kr–C": 1.7, "Molière": 7.0}, "nuclear_stopping": {"O on Tc": {"energy_in_the_laboratory_eV": 3490, "eV_Å²": {"r²SCAN": 306.0, "ZBL": 306.0}}, "Tc on O": {"energy_in_the_laboratory_eV": 21359, "eV_Å²": {"r²SCAN": 1870.0, "ZBL": 1870.0}}}}]}, "electronic_states": {"about": "In r²SCAN. The screening is the energy as a share of the bare nuclei's repulsion. The spin is the excess of electrons with one spin over those with the other, or 2S. Where S² is well over S(S + 1), the determinant mixes several spin states, and its spin needn't be the true ground state's. Other methods' spins are given where their lowest configuration's differs. A dipole is positive if the second atom's end is. The next configuration's energy is over the lowest's, and is given only where one that was run lies within 1 eV. It has to differ in its numbers of σ, π, δ or φ electrons, or of doubly filled orbitals.", "values": [{"distance_Å": 0.15, "screening": 0.341, "electrons": "21 σ, 22 π, 8 δ", "spin": 3, "S²": 3.75, "highest_filled_level_eV": -4.84, "dipole_D": 0.78, "spin_in_other_methods": {"LDA": 1, "ωB97M-V": 1}, "next_configuration_eV": 0.22, "starts_tried": 10}, {"distance_Å": 0.2, "screening": 0.267, "electrons": "23 σ, 20 π, 8 δ", "spin": 1, "S²": 0.75, "highest_filled_level_eV": -2.88, "dipole_D": -1.78, "next_configuration_eV": 0.53, "starts_tried": 7}, {"distance_Å": 0.25, "screening": 0.209, "electrons": "23 σ, 20 π, 8 δ", "spin": 1, "S²": 0.75, "highest_filled_level_eV": -2.96, "dipole_D": -1.68, "next_configuration_eV": 0.6, "starts_tried": 7}, {"distance_Å": 0.3, "screening": 0.163, "electrons": "23 σ, 20 π, 8 δ", "spin": 1, "S²": 0.75, "highest_filled_level_eV": -3.02, "dipole_D": -1.62, "next_configuration_eV": 0.51, "starts_tried": 6}, {"distance_Å": 0.35, "screening": 0.129, "electrons": "23 σ, 20 π, 8 δ", "spin": 1, "S²": 0.75, "highest_filled_level_eV": -3.07, "dipole_D": -1.6, "next_configuration_eV": 0.33, "starts_tried": 6}, {"distance_Å": 0.4, "screening": 0.104, "electrons": "23 σ, 20 π, 8 δ", "spin": 1, "S²": 0.75, "highest_filled_level_eV": -3.09, "dipole_D": -1.65, "next_configuration_eV": 0.15, "starts_tried": 6}, {"distance_Å": 0.45, "screening": 0.0852, "electrons": "23 σ, 20 π, 8 δ", "spin": 1, "S²": 0.76, "highest_filled_level_eV": -3.08, "dipole_D": -1.93, "next_configuration_eV": 0.05, "starts_tried": 9}, {"distance_Å": 0.5, "screening": 0.0703, "electrons": "23 σ, 20 π, 8 δ", "spin": 1, "S²": 0.75, "highest_filled_level_eV": -2.97, "dipole_D": -2.98, "next_configuration_eV": 0.15, "starts_tried": 11}, {"distance_Å": 0.6, "screening": 0.0467, "electrons": "23 σ, 20 π, 8 δ", "spin": 1, "S²": 0.75, "highest_filled_level_eV": -2.88, "dipole_D": -4.78, "next_configuration_eV": 0.95, "starts_tried": 6}, {"distance_Å": 0.7, "screening": 0.0295, "electrons": "23 σ, 20 π, 8 δ", "spin": 1, "S²": 0.75, "highest_filled_level_eV": -3.05, "dipole_D": -3.94, "starts_tried": 11}, {"distance_Å": 0.8, "screening": 0.0183, "electrons": "23 σ, 20 π, 8 δ", "spin": 1, "S²": 0.75, "highest_filled_level_eV": -3.19, "dipole_D": -3.73, "starts_tried": 11}, {"distance_Å": 0.9, "screening": 0.0111, "electrons": "23 σ, 20 π, 8 δ", "spin": 1, "S²": 0.75, "highest_filled_level_eV": -3.37, "dipole_D": -3.33, "starts_tried": 14}, {"distance_Å": 1.0, "screening": 0.00656, "electrons": "23 σ, 20 π, 8 δ", "spin": 1, "S²": 0.75, "highest_filled_level_eV": -3.61, "dipole_D": -2.71, "starts_tried": 14}, {"distance_Å": 1.1, "screening": 0.00354, "electrons": "23 σ, 20 π, 8 δ", "spin": 1, "S²": 0.75, "highest_filled_level_eV": -3.74, "dipole_D": -1.91, "next_configuration_eV": 0.99, "starts_tried": 14}, {"distance_Å": 1.2, "screening": 0.00151, "electrons": "23 σ, 20 π, 8 δ", "spin": 1, "S²": 0.75, "highest_filled_level_eV": -3.72, "dipole_D": -1.05, "next_configuration_eV": 0.64, "starts_tried": 28}, {"distance_Å": 1.3, "screening": 0.000156, "electrons": "23 σ, 20 π, 8 δ", "spin": 1, "S²": 0.75, "highest_filled_level_eV": -3.79, "dipole_D": -0.18, "next_configuration_eV": 0.41, "starts_tried": 35}, {"distance_Å": 1.4, "screening": -0.000694, "electrons": "23 σ, 20 π, 8 δ", "spin": 1, "S²": 0.76, "highest_filled_level_eV": -4.11, "dipole_D": 0.51, "spin_in_other_methods": {"Hartree–Fock": 5}, "next_configuration_eV": 0.07, "starts_tried": 32}, {"distance_Å": 1.5, "screening": -0.0013, "electrons": "23 σ, 22 π, 6 δ", "spin": 5, "S²": 8.76, "highest_filled_level_eV": -4.6, "dipole_D": 1.61, "spin_in_other_methods": {"LDA": 1, "PBE0": 3, "ωB97M-V": 1, "MP2": 1, "CCSD(T)": 1}, "next_configuration_eV": 0.01, "starts_tried": 33}]}, "convergence_with_the_basis": [{"distance_Å": 0.3, "r²SCAN_eV": {"double_zeta": 2708.4, "triple_zeta": 2697.7, "quadruple_zeta": 2696.5}, "triple_over_quadruple_in_%": 0.0}, {"distance_Å": 0.6, "r²SCAN_eV": {"double_zeta": 389.8, "triple_zeta": 385.4, "quadruple_zeta": 384.5}, "triple_over_quadruple_in_%": 0.2}, {"distance_Å": 1.0, "r²SCAN_eV": {"double_zeta": 33.33, "triple_zeta": 32.48, "quadruple_zeta": 32.26}, "triple_over_quadruple_in_%": 0.7}, {"distance_Å": 1.2, "r²SCAN_eV": {"double_zeta": 6.607, "triple_zeta": 6.223, "quadruple_zeta": 6.142}, "triple_over_quadruple_in_%": 1.3}], "against_VASP": {"about": "How close VASP's PAW files can come. These are other runs than those above: r²SCAN without spin and with Fermi smearing of 0.3 eV, for the pair and its atoms, so that both codes treat spin and occupations alike. The values are free energies. VASP had its PBE-made files, a cubic box of 11 Å and the stated cutoff. Its error is against PySCF with all electrons, and includes those of its frozen cores, its overlapping spheres, its cutoff and its box, and that of PySCF's basis. The box's reached 3.5% in tests with Cs, at 3 eV. VASP's error is given as a percentage only where the all-electron repulsion is over 3 eV. A null is a run that didn't converge or finish, as VASP's may not where its spheres overlap far.", "values": [{"distance_Å": 0.7, "all_electrons_eV": 204.5, "VASP_eV": {"O and Tc at 400 eV": 131.8, "O and Tc_pv at 400 eV": 250.7, "O_h_GW and Tc_sv_GW at 900 eV": 219.5}, "error_in_%": {"O and Tc at 400 eV": -35.6, "O and Tc_pv at 400 eV": 22.6, "O_h_GW and Tc_sv_GW at 900 eV": 7.3}}, {"distance_Å": 0.8, "all_electrons_eV": 108.7, "VASP_eV": {"O and Tc at 400 eV": 78.72, "O and Tc_pv at 400 eV": 147.2, "O_h_GW and Tc_sv_GW at 900 eV": 116.5}, "error_in_%": {"O and Tc at 400 eV": -27.6, "O and Tc_pv at 400 eV": 35.4, "O_h_GW and Tc_sv_GW at 900 eV": 7.1}}, {"distance_Å": 0.9, "all_electrons_eV": 56.88, "VASP_eV": {"O and Tc at 400 eV": 45.5, "O and Tc_pv at 400 eV": 82.75, "O_h_GW and Tc_sv_GW at 900 eV": 59.92}, "error_in_%": {"O and Tc at 400 eV": -20.0, "O and Tc_pv at 400 eV": 45.5, "O_h_GW and Tc_sv_GW at 900 eV": 5.4}}, {"distance_Å": 1.0, "all_electrons_eV": 28.08, "VASP_eV": {"O and Tc at 400 eV": 23.79, "O and Tc_pv at 400 eV": 42.7, "O_h_GW and Tc_sv_GW at 900 eV": 29.34}, "error_in_%": {"O and Tc at 400 eV": -15.3, "O and Tc_pv at 400 eV": 52.1, "O_h_GW and Tc_sv_GW at 900 eV": 4.5}}, {"distance_Å": 1.1, "all_electrons_eV": 11.49, "VASP_eV": {"O and Tc at 400 eV": 9.525, "O and Tc_pv at 400 eV": 18.0, "O_h_GW and Tc_sv_GW at 900 eV": 12.07}, "error_in_%": {"O and Tc at 400 eV": -17.1, "O and Tc_pv at 400 eV": 56.6, "O_h_GW and Tc_sv_GW at 900 eV": 5.0}}, {"distance_Å": 1.2, "all_electrons_eV": 1.72, "VASP_eV": {"O and Tc at 400 eV": 0.545, "O and Tc_pv at 400 eV": 3.744, "O_h_GW and Tc_sv_GW at 900 eV": 1.966}}, {"distance_Å": 1.3, "all_electrons_eV": -3.958, "VASP_eV": {"O and Tc at 400 eV": -4.688, "O and Tc_pv at 400 eV": -3.707, "O_h_GW and Tc_sv_GW at 900 eV": -3.852}}, {"distance_Å": 1.4, "all_electrons_eV": -7.054, "VASP_eV": {"O and Tc at 400 eV": -7.414, "O and Tc_pv at 400 eV": -7.221, "O_h_GW and Tc_sv_GW at 900 eV": -7.004}}, {"distance_Å": 1.5, "all_electrons_eV": -8.53, "VASP_eV": {"O and Tc at 400 eV": -8.63, "O and Tc_pv at 400 eV": -8.676, "O_h_GW and Tc_sv_GW at 900 eV": -8.501}}, {"distance_Å": 1.6, "all_electrons_eV": -9.021, "VASP_eV": {"O and Tc at 400 eV": -8.993, "O and Tc_pv at 400 eV": -9.092, "O_h_GW and Tc_sv_GW at 900 eV": -8.998}}, {"distance_Å": 1.8, "all_electrons_eV": -8.498, "VASP_eV": {"O and Tc at 400 eV": -8.435, "O and Tc_pv at 400 eV": -8.505, "O_h_GW and Tc_sv_GW at 900 eV": -8.481}}, {"distance_Å": 2.0, "all_electrons_eV": -7.211, "VASP_eV": {"O and Tc at 400 eV": -7.173, "O and Tc_pv at 400 eV": -7.204, "O_h_GW and Tc_sv_GW at 900 eV": -7.194}}]}, "notes_on_the_results": {"doubts": ["r²SCAN's lowest free Tc atom has a hybrid of s and dz², where Hartree–Fock's and CCSD(T)'s is d⁵s². So their curves end in unlike atoms, and r²SCAN's last few eV are less sure, as are the formulas' errors against them."]}, "run_times": ["a free atom's levels in PySCF, in r²SCAN and then Hartree–Fock, to choose its frozen core, 2 runs (1 atoms): 2 to 6 s each on 16 vCPUs (AMD EPYC).", "all-electron runs of a free atom in PySCF: a search of its configurations in r²SCAN, and then LDA, PBE0, ωB97M-V, Hartree–Fock, MP2 and CCSD(T), 2 runs (1 atoms): 7 to 303 s each on 16 vCPUs (AMD EPYC).", "all-electron runs of the pair at each distance in PySCF: a search of its configurations in r²SCAN, and then LDA, PBE0, ωB97M-V, Hartree–Fock, MP2 and CCSD(T) (2 atoms): 2,912 s on 32 vCPUs (Intel Xeon).", "a search of the pair's configurations, in all-electron Hartree–Fock in PySCF (2 atoms): 369 s on 16 vCPUs (Intel Xeon).", "all-electron runs of a free atom in PySCF, from each high-spin filling of its s and d orbitals: r²SCAN, LDA, PBE0, ωB97M-V, Hartree–Fock, MP2 and CCSD(T) (1 atoms): 911 s on 16 vCPUs (AMD EPYC).", "all-electron runs of the pair in PySCF, in each method, from its free atoms' Hartree–Fock orbitals (2 atoms): 831 s on 16 vCPUs (AMD EPYC).", "all-electron r²SCAN single points without spin in PySCF, of the pair and its atoms (2 atoms): 93 s on 16 vCPUs (AMD EPYC)."]}